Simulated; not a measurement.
{"formula": "Zr3Rh4Si4", "space_group": "Immm", "property": "relaxed structure and formation energy", "method": {"name": "r²SCAN", "program": "dft", "known_error": "On alloys and other crystals with few anions or none in our tests, it missed measured formation enthalpies by 0.05 eV per atom and volumes by 1.5% on average. Its competing phases and elements may have used any of our builds. Put on one zero, their energies agreed within 0.13 meV per atom in nine of ten, but about one magnetic run in fifty ended in another state."}, "notes": ["A learned potential took the relaxation's first steps, and DFT finished it. No distortion of lower symmetry was looked for, except any that an order of spins or orbitals brings, so the crystal may be unstable against one.", "The hull is built from a list of measured and predicted phases of these elements, in the same method. Most of those were relaxed by a learned potential and then loosely by DFT, which in a few left the potential's cell as it was.", "In our tests the cohesive energies of 22 transition metals missed by 0.4 eV per atom on average, and a compound carries its elements' errors in proportion.", "The states at the Fermi level are averaged over about 0.1 eV.", "A label such as Zr1 counts that element's sites, in the structure's order.", "The formation energy is relative to ω-Zr (lower in r²SCAN than its usual form), fcc Rh and diamond Si.", "Our list of phases has no other structure of this formula, so none was compared."], "values": {"formation_energy_eV_per_atom": -1.097, "energy_above_hull_meV_per_atom": 14, "cohesive_energy_eV_per_atom": 6.32, "band_gap_eV": 0.0, "states_at_fermi_level_per_eV_per_atom": 0.51, "unenhanced_sommerfeld_coefficient_mJ_per_K2_per_mol_of_atoms": 1.2, "density_g_per_cm3": 7.71, "volume_Å3_per_atom": 15.62, "magnetic_order": "none", "dimensions_of_bonding": 3, "is_polar": false, "nearest_neighbours_Å": {"Rh–Si": 2.37, "Zr–Si": 2.83}, "neighbours": {"Zr1": "6 Si (2 at 2.84 and 4 at 2.86 Å), 8 Rh at 3.28 Å and 6 Zr (4 at 3.77 and 2 at 3.87 Å)", "Zr2": "6 Si (4 at 2.83 and 2 at 2.84 Å), 6 Rh (4 at 2.88 and 2 at 2.99 Å) and 5 Zr (1 at 3.20, 2 at 3.77 and 2 at 3.87 Å) [2 more Si at 3.63 Å]", "Rh": "4 Si (1 at 2.37, 2 at 2.45 and 1 at 2.48 Å), 3 Rh (1 at 2.76 and 2 at 2.85 Å) and 5 Zr (2 at 2.88, 1 at 2.99 and 2 at 3.28 Å)", "Si1": "2 Rh at 2.37 Å, 1 Si at 2.60 Å and 6 Zr (4 at 2.83 and 2 at 2.86 Å)", "Si2": "6 Rh (4 at 2.45 and 2 at 2.48 Å) and 3 Zr at 2.84 Å"}, "lowest_mixture_of_other_formulas": [{"formula": "ZrRhSi", "space_group": "Pnma", "share_of_atoms": 0.545, "formation_energy_eV_per_atom": -1.159, "structure_is_by_analogy": true}, {"formula": "ZrRh2Si2", "space_group": "I4/mmm", "share_of_atoms": 0.455, "formation_energy_eV_per_atom": -1.053, "structure_is_by_analogy": true}], "energy_above_that_mixture_meV_per_atom": 14}, "structure": {"cell": {"a": 3.865, "b": 6.825, "c": 13.029}, "sites": [["Zr", "2a", 0, 0, 0], ["Zr", "4j", 0.5, 0, 0.3772], ["Rh", "8l", 0, 0.2975, 0.3267], ["Si", "4h", 0, 0.1907, 0.5], ["Si", "4i", 0, 0, 0.2176]], "relaxed_in": "r²SCAN", "before_relaxation": {"source": "a calculated one from the Alexandria database", "space_group": "Immm", "cell": {"a": 3.876, "b": 6.884, "c": 13.107}, "sites": [["Zr", "2a", 0, 0, 0], ["Zr", "4j", 0.5, 0, 0.378], ["Rh", "8l", 0, 0.2979, 0.327], ["Si", "4h", 0, 0.1912, 0.5], ["Si", "4i", 0, 0, 0.2178]]}}, "notes_on_the_results": {"notes": ["The relaxed crystal is itself among the listed phases, one from Alexandria.", "No lower state came from starting with parallel or opposed spins."]}, "run_times": {"relaxation_and_ground_state": ["The learned potential PET-MAD, first guess at the structure, which DFT may not use (11 atoms): 13 s on 4 vCPUs (AMD EPYC).", "r²SCAN single point, 8 runs (11 atoms): from 8 s (192 k-points, light settings) to 20 s (540 k-points) on 4 vCPUs (AMD EPYC), summing to 1.8 min.", "r²SCAN single point, 4 runs (22 atoms, spin-polarised, light settings): from 11 s (96 k-points) to 22 s (144 k-points) on 16 vCPUs (AMD EPYC), summing to 67 s.", "r²SCAN relaxation (11 atoms, 240 k-points, 6 steps): 10 s on 16 vCPUs (AMD EPYC).", "r²SCAN single point with band energies (11 atoms, 240 k-points, bands at 210 k-points): 10 s on 16 vCPUs (AMD EPYC).", "Together these used 31 vCPU-minutes."]}}